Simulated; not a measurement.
{"property": "adsorption energy", "adsorbate": "Ta(NMe2)5", "adsorbate_name": "pentakis(dimethylamido)tantalum", "adsorbate_formula": "C10H30N5Ta", "surface": "bare Mo(110)", "series": ["Adsorption of compounds of Ta on bare Mo(110), changing the ligands", "Adsorption of Ta(NMe2)5 on the close-packed faces of bare metals, changing the metal", "Adsorption of Ta(NMe2)5 on the metals, nitrides and oxides that meet in selective deposition, changing the surface"], "definition": "The energy of the slab with one adsorbate, less those of the relaxed clean slab and the free adsorbate, so that a negative one means binding. It has no zero-point, thermal or spin–orbit term.", "method": "Plane-wave PAW DFT, with a dipole correction and Gaussian smearing of 0.2 eV, extrapolated to none. r²SCAN+rVV10 relaxed the slabs at a cutoff of 570 eV with a Γ-centred 3×3 mesh. rev-vdW-DF2 and vdW-DF2 each relaxed the lowest structure and its references again, with no search of its own (so a looser form may be lower in it) and with the slab scaled to its own lattice, at 510 eV (570 for vdW-DF2). The free adsorbate is in a box, at Γ with 0.01 eV of smearing, relaxed from a conformer that the learned potential OrbMol chose. The DFT code's cutoffs are the middle of a smooth edge, and its single points have its search for lower electronic states. The slab's runs have no spin.", "slab": "The slab was cut from the bulk crystal, with 4 atomic layers. The lowest 2 are held at the bulk's places. Its cell has 64 Mo, and one adsorbate on one side, which is 0.89 per nm².", "search": "The learned potential PET-MAD with D3 and another learned potential proposed poses from 240 starts and 48 further moves. DFT took a few steps in 10 trials, and went on to relax 4. The search was for the whole molecule, and didn't look for its reactions, whose products may lie much lower. Starts were put in contact, so a barrier may lie between the gas and a structure here.", "known_errors": "Against 16 measured energies of NH₃ and small organic molecules on Cu, Ag, Au and Pt, r²SCAN+rVV10 failed our check. It missed them by 0.22 eV on average (31% of their mean), always binding too strongly, and changes between like cases by 0.22 eV (42%). The other methods' errors in the energies were 11% in rev-vdW-DF2, 34% in vdW-DF2 and 55% in RPBE (4 cases). None of those adsorbates had Ta. Against the RPA on its own structures, on Cu, Ru, Mo and TiN, r²SCAN+rVV10 bound molecules more strongly by 0.42 eV on average (44%, in 38 cases), and atoms and radicals by 0.45 eV (12%, in 17). rev-vdW-DF2 did so by 21% and 13%. In 70 random cases, two searches that were at least as thorough as this one differed by over 0.05 eV in five (by up to 1.2 eV, or about 50%), and in a sixth only one of them found a minimum with the molecule whole. So a lower structure is missed in a few per cent or more. In 25 cases, 1.3 to 2 times the area moved the energy by 0.02 eV on average (1%), and 0.19 at most. On ten metallic faces two more held layers moved CO's and O's energies by 0.06 eV on average (2%), and by 0.13 at most.", "doubts": ["Some of these results are doubtful; see the notes after them."], "adsorption_energy_eV": {"r²SCAN+rVV10": -2.59, "rev-vdW-DF2": -2.12, "vdW-DF2": null}, "why_null": {"vdW-DF2": "It didn't keep this form in that functional. It is split into C8H24N4Ta (bonded to the surface's Mo) and C2H6N (bonded to the surface's Mo). Within the adsorbate 1 Ta–N bond opened."}, "agreement": "The 2 functionals agree on the sign. They span 0.47 eV, or 18% of r²SCAN+rVV10's value.", "lower_product_from_another_start": {"about": "So in r²SCAN+rVV10 the whole adsorbate is at best metastable. The barrier to this wasn't calculated and may be high, and other products may lie lower.", "binding": "It is split into C8H24N4Ta (bonded to the surface's Mo) and C2H6N (bonded to the surface's Mo). Within the adsorbate 1 Ta–N bond opened.", "energy_from_the_same_zero_eV": {"r²SCAN+rVV10": -3.11, "rev-vdW-DF2": -2.69, "vdW-DF2": -0.99}}, "in_r²SCAN+rVV10": {"geometry": {"about": "A bond here is a distance within 0.4 Å of the sum of two covalent radii, or 0.3 Å with H.", "binding": "Its Ta is bonded to 4 Mo of the surface; 3 of its N are each bonded to 1 Mo of the surface; 1 of its H is bonded to 1 Mo of the surface; 1 of its C is bonded to 1 Mo of the surface.", "bonds_to_the_surface": {"adsorbate Ta (which had bonds to 5 N) to surface Mo": {"ang": [2.87, 2.93, 3.07, 3.41], "bond_index_ICOBI": [0.47, 0.36, 0.3, null]}, "adsorbate N (which had bonds to 2 C and 1 Ta) to surface Mo": {"ang": [2.19, 2.25, 2.3], "bond_index_ICOBI": [0.48, 0.4, 0.37]}, "adsorbate H (which had bonds to 1 C) to surface Mo": {"ang": [2.05], "bond_index_ICOBI": [0.07]}, "adsorbate C (which had bonds to 3 H and 1 N) to surface Mo": {"ang": [2.61], "bond_index_ICOBI": [0.09]}}, "height_of_its_lowest_N_over_the_outermost_Mo_ang": 2.31, "its_most_changed_bonds_free_and_adsorbed_ang": {"Ta–N": [[2.027, 2.511], [2.042, 2.254], [2.042, 2.188], [1.985, 2.053]], "C–H": [[1.091, 1.13], [1.091, 1.13], [1.102, 1.127], [1.1, 1.078]], "C–N": [[1.448, 1.469], [1.444, 1.426], [1.445, 1.459], [1.445, 1.459]]}, "largest_move_in_the_slab_but_for_H_ang": {"Mo": 0.24}, "shortest_distance_to_its_periodic_images_ang": 3.12}, "parts_of_the_energy_eV": {"straining_the_slab": 0.62, "straining_the_adsorbate": 4.35, "between_its_periodic_images_without_the_slab": -0.07, "joining_the_two_in_those_shapes": -7.49}, "rVV10's_term_within_the_whole_eV": -1.65, "bader_charges_e": {"net_on_the_adsorbate's_atoms": -0.99, "at_its_closest_bonds_before_and_after": {"adsorbate N (which had bonds to 2 C and 1 Ta)": [-1.22, -1.18], "adsorbate Ta (which had bonds to 5 N)": [2.64, 2.13], "adsorbate H (which had bonds to 1 C)": [0.0, -0.08], "adsorbate C (which had bonds to 3 H and 1 N)": [0.4, 0.26]}}, "dipole_of_the_free_adsorbate_debye": 0.68, "work_function_clean_and_covered_eV": [4.74, 3.06], "d_band_centre_of_the_clean_site_from_the_fermi_level_eV": {"Mo": -0.22}, "other_relaxed_structures": [{"binding": "2 of its N are each bonded to 1 Mo of the surface; 2 of its C are each bonded to 1 Mo of the surface; 1 of its H is bonded to 1 Mo of the surface.", "closest_bonds": ["adsorbate N (which had bonds to 2 C and 1 Ta) to surface Mo, 2.23 Å", "adsorbate N (which had bonds to 2 C and 1 Ta) to surface Mo, 2.25 Å"], "energy_from_the_same_zero_eV": -2.13}], "structure": {"about": "In Å, from the slab's nearest atom, with z along the outward normal.", "cell_ang": [[10.891, 0.0, 0.0], [-3.63, 10.268, 0.0], [0.0, 0.0, 31.0]], "adsorbate": ["Ta -1.88 1.33 2.52", "C 0.26 0.57 4.65", "N -0.25 0.32 3.30", "C 0.70 -0.52 2.64", "H 1.33 0.83 4.61", "H -0.27 1.38 5.13", "H 0.18 -0.33 5.27", "H 0.27 -1.05 1.74", "H 1.00 -1.39 3.26", "H 1.65 -0.03 2.37", "C -0.75 4.31 2.85", "N -0.45 2.98 2.32", "C 0.98 2.81 2.57", "H -0.50 4.37 3.92", "H -1.80 4.55 2.75", "H -0.17 5.09 2.33", "H 1.34 1.84 2.23", "H 1.23 2.90 3.64", "H 1.56 3.62 2.07", "C -4.33 -0.90 2.57", "N -2.92 -0.65 2.28", "C -2.24 -1.89 2.66", "H -5.01 -0.16 2.12", "H -4.54 -0.88 3.66", "H -4.64 -1.91 2.22", "H -1.17 -1.79 2.68", "H -2.56 -2.74 1.98", "H -2.57 -2.24 3.65", "C -2.75 2.68 5.19", "N -2.56 1.46 4.45", "C -2.71 0.34 5.35", "H -3.71 2.69 5.73", "H -2.72 3.55 4.54", "H -1.96 2.81 5.96", "H -2.10 0.46 6.26", "H -3.76 0.25 5.69", "H -2.42 -0.60 4.88", "C -4.97 2.36 2.97", "N -3.81 2.91 2.26", "C -4.02 4.35 2.41", "H -5.91 2.58 2.43", "H -4.90 1.29 3.12", "H -5.06 2.82 3.97", "H -5.05 4.62 2.05", "H -4.01 4.70 3.45", "H -3.28 4.97 1.87"], "nearest_atoms_of_the_slab": ["Mo 0.00 0.00 0.00", "Mo -3.47 2.45 0.14", "Mo -1.70 -2.66 -0.06", "Mo -4.46 5.09 -0.05", "Mo -5.40 -0.05 -0.09", "Mo -2.64 -0.05 0.13", "Mo -0.82 2.58 0.09", "Mo 1.96 2.51 -0.04", "Mo -4.46 -2.64 -0.14", "Mo 1.02 -2.61 -0.13", "Mo -6.28 2.51 -0.08", "Mo -1.70 5.14 -0.13", "Mo 2.81 -0.07 -0.09", "Mo 1.03 5.12 -0.14", "Mo -7.16 5.07 -0.09", "Mo -7.20 -2.59 -0.10"]}}, "as_the_other_functionals_relaxed_it": {"rev-vdW-DF2": {"lattice_longer_by_percent": 0.1, "bond_from_its_Ta_to_Mo_ang": 2.88}}, "orbital_levels_from_the_vacuum_eV": {"about": "An empty level within 1.2 eV of the vacuum is left out.", "r²SCAN+rVV10": {"free_adsorbate": {"highest_filled": -4.47}}}, "notes_on_the_results": {"doubts": ["It counts as whole, but has 1 Ta–N bond stretched by over 18%, and so has gone part of the way to a reaction."]}, "runs_below": "They are those on the slab with its adsorbate, and any that ran out of memory. The references' had like inputs, and are left out with their warnings. The first steps were stopped after six on purpose, which the DFT code can call a failure.", "run_times": ["run in the DFT code that needed more memory, 10 runs: 96 to 825 s each on 8 vCPUs (AMD EPYC, Intel Xeon).", "relaxations with a learned potential, and not DFT (110 atoms): 37 s on one shared H100.", "search for poses with the learned potential PET-MAD-S 1.6.0 and D3 (110 atoms): 2,415 s on 16 vCPUs (AMD EPYC).", "r²SCAN+rVV10 first steps from several poses in the DFT code, 3 runs (110 atoms): 887 to 1,527 s each on 16 vCPUs (AMD EPYC, Intel Xeon).", "r²SCAN+rVV10 relaxation, 4 runs (110 atoms): 407 to 1,130 s each on 16 vCPUs (AMD EPYC).", "r²SCAN+rVV10 single point, 3 runs (110 atoms): 304 to 611 s each on 16 vCPUs (AMD EPYC).", "rev-vdW-DF2 relaxation, 2 runs (110 atoms): 433 to 901 s each on 8 vCPUs (AMD EPYC).", "rev-vdW-DF2 single point, 2 runs (110 atoms): 64 to 92 s each on 16 vCPUs (AMD EPYC).", "vdW-DF2 relaxation, 2 runs (110 atoms): 566 to 978 s each on 16 vCPUs (AMD EPYC).", "vdW-DF2 single point, 2 runs (110 atoms): 76 to 109 s each on 16 vCPUs (AMD EPYC)."]}